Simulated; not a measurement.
{"formula": "TiSi2", "space_group": "Cmcm", "property": "vacancy", "of": {"defect": "Si vacancy", "site": ["Si", "4c", 0, 0.4417, 0.25], "charge": 0}, "method": {"name": "r²SCAN supercell, relaxed in a fixed cell", "program": "dft", "known_error": "In 25 pure metals the vacancy's energy was 0.3 eV from the measured one on average and up to 1.1 eV off; no alloy or metallic compound was checked, and of magnetic compounds only two oxides, whose O vacancies were 0.3 and 0.9 eV too high."}, "notes": ["It is in a supercell of 54 atoms that repeats every 9.3 Å.", "In the compound the chemical potential of Si is at most its element's, and wherever it is lower, the vacancy costs less by as much.", "An element's sites are numbered in the order in which the structure lists them."], "values": {"formation_energy_with_its_atom_put_in_its_element_eV": 0.77, "the_same_with_no_atom_moved_eV": 1.32, "element_as": "Si (space group Fd-3m)", "change_of_net_moment_muB": 0.0}, "structure": {"cell": {"a": 3.526, "b": 13.509, "c": 3.567}, "sites": [["Ti", "4c", 0, 0.1032, 0.25], ["Si", "4c", 0, 0.4417, 0.25], ["Si", "4c", 0, 0.7504, 0.25]], "relaxed_in": "r²SCAN", "starting_structure": "a calculated one from the Materials Project"}, "ground_state": {"method": "r²SCAN", "program": "dft", "energy_above_hull_meV_per_atom": 0, "magnetic_order": "none"}, "notes_on_the_results": {"notes": ["Of the sites that DFT relaxed, the cheapest is Si1.", "Relaxing moves the nearest atoms: 2 Si by 0.34 Å inwards on average; 6 Ti by 0.04 Å outwards on average. The only distance that shortens by 0.4 Å or more, to under 3.6 Å, is Si–Si, from 3.57 to 3.15 Å.", "A learned potential (PET-OMat) gave DFT its first guesses, and found no other low minimum by pushing the atoms around this vacancy. From the undistorted crystal, DFT reached the same energy. Also relaxed: Si2, 0.34 eV higher (its largest move is Si's 0.14 Å)."]}, "run_times": {"this_property": ["The learned potential PET-OMat, relaxations of a supercell with a vacancy (53 atoms, 2 defect positions): 23 s on 16 vCPUs (Intel Xeon).", "r²SCAN relaxation in a fixed cell, 4 runs (3×3×3 k-mesh): from 59 s (53 atoms, 4 steps) to 4.3 min (53 atoms, 6 steps) on 16 vCPUs (AMD EPYC), summing to 8.8 min.", "r²SCAN single point, 10 runs: from 38 s (6 atoms, 1,800 k-points) to 3.7 min (53 atoms, 200 k-points) on 16 vCPUs, summing to 16 min.", "r²SCAN single point (6 atoms, 243 k-points): 6 s on 4 vCPUs (AMD EPYC).", "Together these used 6.7 vCPU-hours.", "Its runs, timed or not, include those on the perfect crystal, but not any shared ones behind its element's energy."]}}